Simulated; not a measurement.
{"formula": "MgZr2Pt9", "space_group": "P4/mmm", "property": "Bader charges", "method": {"name": "r²SCAN, with Bader's analysis of the density", "program": "our DFT code", "known_error": "In our tests on over 100 crystals, our DFT code's and VASP's mean charges of an element differed by 0.01 e in the median, and by about 0.3 e at most, in perchlorates, where our DFT code's match a calculation with all the electrons."}, "notes": ["Sites are numbered by element in the order of the structure's list, and are given only where an element's atoms differ by 0.05 e or more.", "A Bader charge is not an oxidation state: in a salt it's usually smaller, and in an alloy it also counts how the atoms share the space.", "Our own script averages the atoms' charges, and gives any maximum of the density on a bond between two like atoms of a non-metal or metalloid to those atoms.", "Electrons between the atoms, as in an electride, count as an atom's unless the density has a maximum there.", "The values leave out spin–orbit coupling."], "structure": {"cell": {"a": 3.997, "c": 11.932}, "sites": [["Mg", "1a", 0, 0, 0], ["Zr", "2g", 0, 0, 0.327], ["Pt", "1c", 0.5, 0.5, 0], ["Pt", "2e", 0, 0.5, 0.5], ["Pt", "2h", 0.5, 0.5, 0.3322], ["Pt", "4i", 0, 0.5, 0.1639]], "relaxed_in": "r²SCAN", "starting_structure": "a calculated one from the Alexandria database"}, "values": {"mean_charges_e": {"Mg": 1.65, "Zr": 1.95, "Pt": -0.62}, "charges_of_unlike_sites_e": {"Pt1": -0.57, "Pt2": -0.62, "Pt3": -0.64, "Pt4": -0.62}, "mean_basin_volumes_Å3": {"Mg": 5.0, "Zr": 11.3, "Pt": 18.1}}, "ground_state": {"method": "r²SCAN", "program": "our DFT code", "energy_above_hull_meV_per_atom": 0, "magnetic_order": "none"}, "run_times": {"this_property": ["Our DFT code, r²SCAN single point with Bader charges (12 atoms, 486 k-points): 29 s on 4 vCPUs (AMD EPYC)."]}}